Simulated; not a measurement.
{"formula": "SrIn3", "space_group": "P6_3/mmc", "property": "barrier to an atom's migration", "of": {"atom": "In", "mechanism": "vacancy", "path": "the easiest that leads in all three directions"}, "method": {"name": "r²SCAN in a supercell, on paths from nudged elastic bands in the learned potential PET-MAD", "program": "The DFT code, with UPET 0.3.1 and ASE 3.30 for the paths", "known_error": "For vacancies in eight pure metals in our tests, plain r²SCAN missed measured barriers by 0.12 eV on average."}, "notes": ["The barrier is the least energy, above the lowest form of one isolated vacancy, at which the hops that were found join into one network in three directions. The energy to make the vacancy, its binding to other defects, and zero-point motion are left out.", "The supercell has 48 atoms and repeats every 12.5 Å, with the crystal's lattice held. The vacancy is neutral, since the crystal is a metal.", "The potential's own figures, the neighbours at the saddle and the size corrections come from structures that the learned potential PET-MAD relaxed and DFT didn't. The potential was trained on r²SCAN.", "Each energy has its own size correction, for the strain between the defect and its periodic copies, which the potential finds in a cell of 288 atoms.", "The search follows a limited number of forms and hops, and can miss a lower path.", "Fixed settings of the search for hops, unless a run says otherwise: BFGS relaxes the defect's forms to 0.015 eV/Å or for 150 steps, whichever comes first. Each hop is first relaxed halfway along, in up to 5 of the roomiest ways past the atoms in between. Only hops that may bear on a barrier, and a few more, get a band, by one of those ways. Another way gets one only if its middle lies below that band's top, so a lower way can be missed. A band starts with 5 to 9 images between its ends, and has springs of 1 eV/Å² and the improved tangent. FIRE moves it to 0.3 eV/Å or for 25 steps, and then, with its top image climbing and looser limits for the others, to 0.04 eV/Å or for 80 steps. A band that passes a resting place is split there. A top image that hasn't settled is then moved on its own, by BFGS. A hop is given up if its ends relax to other places, if over 0.12 eV/Å is left on its top image, or if an atom jumps over 2.2 Å between images. In a larger cell BFGS relaxes each form and saddle to 0.01 eV/Å or for 110 steps, with a saddle kept from moving along its unstable mode, or along its band if none is found. It counts as lost there if its fastest atom's distance to one of its 4 nearest neighbours changes by over 0.3 Å. Any band still running 120 minutes into the search is stopped, and so is any relaxation at 180 minutes.", "Fixed settings of the denser bands in PET-MAD: up to 12 hops that still have no saddle, and may decide the easiest path or the barrier that was asked for, get such bands from two starts, and keep the lower. Those have 7 to 35 images between their ends, whatever number the run has set, and springs of 5 eV/Å². FIRE moves them whole for up to 250 steps, and only then do their top images climb, by BFGS. They are given up 220 minutes into the search, and in this potential the search's other two limits on time are 180 minutes longer than usual.", "Fixed settings of DFT's correction of a hop: it takes up to 10 quasi-Newton steps, which start from the potential's force constants and move no atom over 0.2 Å. They end once the next is predicted to change the energy by under 0.02 eV, or 0.06 after the last that is allowed, and that change is added. A saddle whose first forces reach 0.15 eV/Å (rms) is also tested by a step off it, if any step is left.", "The remaining notes are on the crystal's structure and ground state.", "A real form can lie above another if it is made at high pressure or temperature. DFT can also misrank two forms, as r²SCAN puts rutile above anatase, and hcp Co above bcc."], "structure": {"cell": {"a": 7.264, "c": 5.065}, "sites": [["Sr", "2c", "1/3", "2/3", 0.25], ["In", "6h", 0.8518, 0.7036, 0.25]], "relaxed_in": "r²SCAN", "starting_structure": "a calculated one from the Materials Project"}, "values": {"barrier_in_all_three_directions_eV": 1.08, "hops_calculated_in_DFT": [{"between": "two In sites", "length_Å": 4.03, "direction": "along a", "saddle_above_the_lowest_form_eV": 1.08}], "neighbours_of_the_moving_atom": {"at_the_limiting_saddle": "3 Sr at 3.22 Å and 5 In at 3.38 to 3.47 Å", "nearest_other_atom_there": "In at 4.42 Å", "nearest_Sr_there_had_they_not_moved": "2.85 to 2.89 Å", "nearest_Sr_when_it_is_on_its_lattice_site": "4 at 3.44 to 3.64 Å"}, "size_correction_in_the_barrier_eV": -0.05, "by_the_learned_potential_alone": {"barrier_in_all_three_directions_eV": 1.01, "energies_along_the_limiting_hop_without_size_correction_eV": [0.0, 0.2, 0.61, 0.94, 1.05, 0.95, 0.62, 0.21, 0.01], "limiting_hop_bows_by_Å": 0.1}}, "ground_state": {"method": "r²SCAN", "program": "dft", "energy_above_hull_meV_per_atom": 57, "magnetic_order": "none"}, "notes_on_the_results": {"notes": ["For the vacancy and the saddle, DFT's energy is that of a structure which the potential relaxed and DFT didn't, since DFT's forces on it were already small. The path also needs 1 other kind of hop, with a lower saddle, which this calculation left to the potential. Only hops between In's own sites were tried, though in an alloy a path through another element's may be lower.", "On the potential's vacancy and saddle, r²SCAN found forces of 0.04 eV/Å (rms), for which the change from relaxing, under 0.02 eV, was only estimated.", "Of 6 candidate hops, the potential has a finished band for 4. With no correction for the cell's size, it has the limiting hop's top at 1.05 eV. The lowest hops that this calculation left to the potential are one of 3.23 Å along a, with its top at 0.35 eV; one of 3.15 Å, at 0.38 eV; one of 4.51 Å, at 1.36 eV. Those with no finished band include one of 5.07 Å along c, whose roughly relaxed middle lies at 1.77 eV.", "The easiest path, which crosses the crystal along c, takes 0.33 eV, by a calculation that rests partly on structures which only the potential relaxed.", "In the supercell the potential has 0.38 eV for the saddle that limits its own easiest path, and on the same structures, with no atom moved, a second potential, PET-OMat, has 0.34 eV.", "The remaining notes are on the crystal's structure and ground state.", "Another structure of this formula, one from Alexandria in space group Cmcm, lies 19 meV per atom below the crystal."]}, "run_times": {"this_property": ["The learned potential PET-MAD, relaxations and nudged elastic bands for a vacancy's hops, then single points of the smaller cell in PET-OMat (47 atoms, at least 4 paths, minima and saddles relaxed again with 287 atoms): 2.2 min on 16 vCPUs (AMD EPYC).", "The learned potential PET-MAD, finite-difference Hessian to precondition DFT's steps, 2 runs (47 atoms): 30 to 33 s each on 4 vCPUs (AMD EPYC).", "r²SCAN single point, 2 runs (47 atoms, 50 k-points): 63 to 65 s each on 16 vCPUs (AMD EPYC).", "Together these used 74 vCPU-minutes."]}}